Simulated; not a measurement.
{"formula": "Sr3Ca4Ag", "space_group": "P4/mmm", "property": "magnetic moments under pressure", "method": {"name": "r²SCAN, from cells of slightly less and more volume with the shape and atoms relaxed, at 0 K", "program": "dft", "known_error": "In our tests of r²SCAN on three strongly magnetic metals, the net moment's fall with pressure was within 12% of the measured one in two of them, but three times too small in YFe₂, and in 29 crystals whose d ln m/d ln V was 1 or more, another meta-GGA found no magnetic order in half, and typically differed by a factor of two in the rest."}, "caution": "Some of these results are doubtful; see the notes after them.", "values": {"hydrostatic_bulk_modulus_GPa": 17.2}, "structure": {"cell": {"a": 3.921, "c": 22.202}, "sites": [["Sr", "1a", 0, 0, 0], ["Sr", "2g", 0, 0, 0.2805], ["Ca", "2h", 0.5, 0.5, 0.1397], ["Ca", "2h", 0.5, 0.5, 0.4224], ["Ag", "1b", 0, 0, 0.5]], "relaxed_in": "r²SCAN", "starting_structure": "a calculated one from the Alexandria database"}, "ground_state": {"method": "r²SCAN", "program": "dft", "energy_above_hull_meV_per_atom": 51, "magnetic_order": "antiferromagnetic", "kind_of_order_is_decided_in_this_method": false}, "notes_on_the_results": {"notes": ["With 2% less and more volume (steps of 0.02 in ln V), and the shape and atoms relaxed, in the same magnetic order, the pressure changes by +0.35 and −0.33 GPa, which is a bulk modulus of 17.2 GPa. Each 1% of volume changes a by 0.34% and c by 0.33%.", "The integral of the spin density's size, which is 0.33 μB per atom, changes by −3.98% when squeezed and by +3.91% when stretched, so d ln m/d ln V is 1.97.", "Its elastic constants didn't settle whether the structure is mechanically stable, and these results are for it with its symmetry kept.", "The remaining notes are on the crystal's structure and ground state.", "The magnetic order is undecided, since the runs disagree on how the lowest states rank. Only some starts reach its moments, and DFT often gives such a metal moments that the real one lacks, so this one's may not be real."]}, "run_times": {"this_property": ["r²SCAN relaxation in a fixed cell, 7 runs (16 atoms, 162 k-points, spin-polarised): from 2.5 min (1 step) to 3.5 min (3 steps) on 16 vCPUs (Intel Xeon), summing to 22 min."]}}